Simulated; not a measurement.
{"formula": "SrCa2O3", "space_group": "P-3m1", "property": "point defect", "of": {"defect": "Li on Ca's site"}, "method": {"name": "HSE06 supercell at one k-point, with the atoms held where r²SCAN left them after a search in PBEsol, and corrected for its size", "program": "VASP 6.6.1, with our DFT code for the band gap and the permittivities, and pydefect 0.10.1 for the correction", "known_error": "Only two deep acceptors' levels were checked, which were 0.06 and 0.13 eV deeper than measured; it binds localised holes less deeply than our study in r²SCAN, by up to 2 eV in the widest gaps."}, "notes": ["Charges from +1 to −1 were calculated, in a supercell of 54 atoms whose images lie 10.4 Å apart. There, at one mean-value k-point, away from Γ, VASP relaxed eleven defect structures with PBEsol, and then, with r²SCAN, the best at each charge that the defect held. A relaxation stops, often at its first step in the second functional, once it is predicted to gain under 4 meV more in the first or 8 meV in the second, and that gain is counted. One that runs out of steps may have up to 50 meV left. The size correction (after Kumagai and Oba) uses a static permittivity of 15.2 to 15.3 by axis.", "Only the nearest neighbours are listed, so longer bonds may be left out.", "The remaining notes are on the crystal's structure and ground state.", "The gap in r²SCAN is typically 20 to 30% too narrow, by our tests."], "caution": "Some of these results are doubtful; see the notes after them.", "values": {"host_band_gap_eV": 5.0, "stable_charges": [0, -1], "further_charges_may_be_stable": true, "transition_levels": [{"charges": "0/-1", "above_valence_band_eV": null, "below_conduction_band_eV": null}]}, "structure": {"cell": {"a": 3.474, "c": 8.536}, "sites": [["Sr", "1a", 0, 0, 0], ["Ca", "2d", "1/3", "2/3", 0.3401], ["O", "1b", 0, 0, 0.5], ["O", "2d", "1/3", "2/3", 0.8198]], "relaxed_in": "r²SCAN", "starting_structure": "a calculated one from the Open Quantum Materials Database"}, "ground_state": {"method": "r²SCAN", "program": "our DFT code", "energy_above_hull_meV_per_atom": 25, "magnetic_order": "none"}, "notes_on_the_results": {"notes": ["VASP then ran HSE06 on two of the defect's structures and on the perfect cell, with the atoms held. Those are the states that were stable in r²SCAN or might become so, and the hybrid hasn't tested any other charge. The valence-band top is the perfect cell's highest level, moved by r²SCAN's step from its k-point to the true top, and the gap of 5.0 eV is HSE06's by our DFT code.", "As the Fermi level rises through the gap, the defect's charge goes from 0 to −1. (0/−1) isn't settled: at a charge of 0, the study in r²SCAN, with self-interaction taken out, traps its hole, and the hybrid binds it less than that study does, and by under 0.6 eV if at all, on a structure from that study. It isn't known whether the defect can turn positive.", "Counting from the valence-band top, the study from r²SCAN's energies, in the same gap, has (0/−1) at 0.99 eV. That study's energy at a charge of 0 isn't plain r²SCAN's, whose self-interaction tends to spread a carrier. The trapped hole's energy is taken from its orbital, as calculated in the same structure without that carrier.", "At a charge of −1, it has 4 O at 2.20 to 2.59 Å, where Ca had 6 O at 2.43 Å (of which 2 O are now 2.82 to 2.84 Å away), and lies 0.4 Å off the site.", "With self-interaction taken out, the study in r²SCAN traps a hole 0.99 eV from the valence-band top, at a charge of 0. Methods can differ by half an eV or more on such a carrier, even on one structure.", "These further numbers aren't settled. A state at a charge of 0 isn't counted, since a carrier is bound less than in r²SCAN with its self-interaction taken out. If it is counted, then by HSE06's own states, at 0 and −1, (0/−1) lies 0.51 eV above the valence-band top.", "No starting structure put a second hole into the first one's distortion, so a state with two may lie lower than any here, which would deepen its level or add one.", "HSE06 often makes so wide a gap too narrow, by a few tenths of an eV or, in the widest, by over 2 eV, so levels may lie further from one edge or both than is given, and one just inside the true gap may be missed."]}, "run_times": {"this_property": ["Our DFT code, r²SCAN single point (6 atoms, 144 k-points): 4 s on 4 vCPUs (AMD EPYC).", "Our DFT code, HSE06 single point with band energies (6 atoms, 81 k-points, bands at 1 k-point): 15 s on 16 vCPUs (AMD EPYC).", "Our DFT code, r²SCAN single point with band energies (6 atoms, 243 k-points, bands at 4 k-points): 5 s on 4 vCPUs (AMD EPYC).", "Our DFT code, r²SCAN DFPT Γ-point phonons, permittivity and Born charges with their ground state (6 atoms, 144 k-points, further k-points of its own for the field's response): 31 s on 4 vCPUs (AMD EPYC).", "pydefect, finite-size charge corrections, 19 runs: 1 to 3 s each on 4 vCPUs (AMD EPYC), summing to 39 s.", "Its runs, timed or not, include those on the perfect crystal, and the semilocal search for the defect's structures."]}}